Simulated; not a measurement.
{"formula": "Ti5InGa2", "space_group": "I4/mcm", "property": "Bader charges", "method": {"name": "r²SCAN, with Bader's analysis of the density", "program": "our DFT code", "known_error": "In our tests on over 100 crystals, our DFT code's and VASP's mean charges of an element differed by 0.01 e in the median, and by about 0.3 e at most, in perchlorates, where our DFT code's match a calculation with all the electrons."}, "notes": ["Sites are numbered by element in the order of the structure's list, and are given only where an element's atoms differ by 0.05 e or more.", "A Bader charge is not an oxidation state: in a salt it's usually smaller, and in an alloy it also counts how the atoms share the space.", "Our own script averages the atoms' charges, and gives any maximum of the density on a bond between two like atoms of a non-metal or metalloid to those atoms.", "Electrons between the atoms, as in an electride, count as an atom's unless the density has a maximum there.", "The remaining notes are on the crystal's structure and ground state.", "r²SCAN can give a metal moments that are too large, or that the real one lacks, and can choose the wrong order."], "values": {"mean_charges_e": {"Ti": 0.97, "In": -1.76, "Ga": -1.54}, "charges_of_unlike_sites_e": {"Ti1": 1.1, "Ti2": 0.94}, "mean_basin_volumes_Å3": {"Ti": 13.5, "In": 28.0, "Ga": 22.1}}, "structure": {"cell": {"a": 6.932, "c": 11.63}, "sites": [["Ti", "4c", 0, 0, 0], ["Ti", "16l", 0.16, 0.66, 0.1501], ["In", "4a", 0, 0, 0.25], ["Ga", "8h", 0.3612, 0.8612, 0]], "relaxed_in": "r²SCAN", "starting_structure": "a calculated one from the Alexandria database"}, "ground_state": {"method": "r²SCAN", "program": "our DFT code", "energy_above_hull_meV_per_atom": 66, "magnetic_order": "antiferromagnetic"}, "run_times": {"this_property": ["Our DFT code, r²SCAN single point with Bader charges (16 atoms, 7×7×7 k-mesh, spin-polarised): 79 s on 16 vCPUs (Intel Xeon)."]}}